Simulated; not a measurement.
{"formula": "ScHf2Te4", "space_group": "C2/m", "property": "Bader charges", "method": {"name": "r²SCAN+rVV10, with Bader's analysis of the density", "program": "our DFT code", "known_error": "In our tests on over 100 crystals, our DFT code's and VASP's mean charges of an element differed by 0.01 e in the median, and by about 0.3 e at most, in perchlorates, where our DFT code's match a calculation with all the electrons."}, "notes": ["A Bader charge is not an oxidation state: in a salt it's usually smaller, and in an alloy it also counts how the atoms share the space.", "Our own script averages the atoms' charges, and gives any maximum of the density on a bond between two like atoms of a non-metal or metalloid to those atoms.", "Electrons between the atoms, as in an electride, count as an atom's unless the density has a maximum there.", "The values leave out spin–orbit coupling."], "structure": {"cell": {"a": 15.172, "b": 3.932, "c": 7.088, "beta": 117.11}, "sites": [["Sc", "2a", 0, 0, 0], ["Hf", "4i", 0.2505, 0, 0.2989], ["Te", "4i", 0.1071, 0, 0.4532], ["Te", "4i", 0.3635, 0, 0.033]], "relaxed_in": "r²SCAN+rVV10", "starting_structure": "a calculated one from the Alexandria database"}, "values": {"mean_charges_e": {"Sc": 1.55, "Hf": 1.51, "Te": -1.14}, "mean_basin_volumes_Å3": {"Sc": 11.9, "Hf": 16.1, "Te": 36.0}}, "ground_state": {"method": "r²SCAN+rVV10", "program": "our DFT code", "energy_above_hull_meV_per_atom": 9, "magnetic_order": "none"}, "run_times": {"this_property": ["Our DFT code, r²SCAN+rVV10 single point with Bader charges (7 atoms, 525 k-points): 20 s on 16 vCPUs (AMD EPYC)."]}}